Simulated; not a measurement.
{"series": "Ta(N(CH3)2)3*, on the clean faces of conductors", "what_changes": "the face", "about": "These values are gathered from the members' own records, and the series may have further members that aren't given here. A pair of members is compared in the methods that have both. The methods disagree on it if two put it in opposite orders, each by more than any stated margin, and it's otherwise too close to tell if one is within that margin. Signs are counted likewise. A percentage is null where the mean size is within the margin. Agreement between methods doesn't show that they're right.", "quantities": [{"quantity": "the energy of Ta(solid) + 6 CH4(g) + 3 NH3(g) → Ta(N(CH3)2)3* + 7.5 H2(g), in eV", "methods_and_checks": ["Plane-wave PAW DFT. rev-vdW-DF2 made the structures and vibrations, from starts that learned potentials proposed, and r²SCAN+rVV10, optB88-vdW and RPBE are single points on those structures. optB88-vdW is close kin to rev-vdW-DF2, so their agreement shows little, and RPBE has no dispersion, so it binds large fragments too weakly. A star marks what is adsorbed. Each fragment is alone in its cell on a clean face, where a film that grows is crowded and rough. Energies are electronic, with no zero-point energy unless they say so. Against 9 binding energies of H, O and small molecules on Ru, Rh and Ir, derived from measurements, the mean absolute error was 0.33 eV (29% of the mean size) in rev-vdW-DF2, 0.49 (43%) in r²SCAN+rVV10, 0.33 (29%) in optB88-vdW and 0.29 (25%) in RPBE. In rev-vdW-DF2, all of them were too strong. RPBE's error is mostly that of NH₃ and two alkanes, which it binds too weakly or not at all. In rev-vdW-DF2, 7 differences between them of over 0.2 eV (0.61 on average) were 25% off, and 100% had the right sign. So rev-vdW-DF2 missed our pass mark (0.2 eV and 25%, with differences under 50% off and 85% right in sign). Trends between faces are barely tested. No measured case had a halogen, a precursor or a large ligand, or was on Mo or a compound. In all 26 whole reactions that were checked against tabulated enthalpies (of metal halides, carbonyls and RuO₄), all four methods put the way from the gaseous precursor to the film too far uphill, by a mean 1.6 to 1.9 eV a molecule (47% to 57% of the mean size). Their spread doesn't show this error, and how it's shared among the steps is unknown."], "members": [{"member": "Al₃Ta(110)", "rev-vdW-DF2": 3.48, "r²SCAN+rVV10": 4.02, "optB88-vdW": 3.17, "RPBE": 6.6}, {"member": "TaSi₂(10-12)", "rev-vdW-DF2": 2.5, "r²SCAN+rVV10": 2.91, "optB88-vdW": 2.29, "RPBE": 5.6}, {"member": "ε-TaN(10-11)", "rev-vdW-DF2": 1.69, "r²SCAN+rVV10": 2.07, "optB88-vdW": 1.26, "RPBE": 5.14}], "agreement": {"margin": 0.05, "all methods but RPBE": {"on_each_member's_sign": {"agree": 3, "disagree": 0}, "on_each_pair's_order": {"agree": 3, "disagree": 0}}, "all methods": {"on_each_member's_sign": {"agree": 3, "disagree": 0}, "on_each_pair's_order": {"agree": 3, "disagree": 0}}, "r²SCAN+rVV10 against rev-vdW-DF2": {"on_each_member's_sign": {"agree": 3, "disagree": 0}, "on_each_pair's_order": {"agree": 3, "disagree": 0}, "mean_difference": 0.443, "mean_absolute_difference_as_percent_of_the_mean_size": 17.3, "mean_absolute_difference_in_changes_between_members_as_percent_of_their_mean_size": 8.9}, "optB88-vdW against rev-vdW-DF2": {"on_each_member's_sign": {"agree": 3, "disagree": 0}, "on_each_pair's_order": {"agree": 3, "disagree": 0}, "mean_difference": -0.317, "mean_absolute_difference_as_percent_of_the_mean_size": 12.4, "mean_absolute_difference_in_changes_between_members_as_percent_of_their_mean_size": 12.3}, "RPBE against rev-vdW-DF2": {"on_each_member's_sign": {"agree": 3, "disagree": 0}, "on_each_pair's_order": {"agree": 3, "disagree": 0}, "mean_difference": 3.22, "mean_absolute_difference_as_percent_of_the_mean_size": 126.1, "mean_absolute_difference_in_changes_between_members_as_percent_of_their_mean_size": 19.6}}}]}